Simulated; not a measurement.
{"formula": "Sr2TaO3N", "space_group": "Cmcm", "property": "elastic stiffness", "method": {"name": "r²SCAN, from the stresses under strains of about 1% with the atoms relaxed, at 0 K", "program": "dft", "known_error": "In our tests of r²SCAN on semiconductors and insulators without moments, the bulk modulus was typically 6% from the measured one (167 crystals), and the shear modulus 4%, mostly too high (57)."}, "notes": ["The constants are the independent ones, in Voigt's notation, with x along a and y in the plane of a and b.", "The first three moduli are a polycrystal's, as Hill's means of Reuss's and Voigt's bounds, and they give the sound speeds and the Debye temperature. The hydrostatic bulk modulus is a single crystal's, in the limit of zero pressure. The minimum conductivity is Cahill's estimate of what vibrations alone would carry in the same solid fully disordered, at high temperature, and isn't the crystal's.", "An elastically stable crystal can still have unstable vibrations.", "The values leave out spin–orbit coupling.", "The remaining notes are on the crystal's structure and ground state.", "The gap in r²SCAN is typically 20 to 30% too narrow, by our tests."], "values": {"bulk_modulus_GPa": 139, "shear_modulus_GPa": 77.5, "young_modulus_GPa": 196, "poisson_ratio": 0.27, "elastically_stable": true, "elastic_constants_GPa": {"C11": 246, "C12": 95.6, "C13": 84.0, "C22": 233, "C23": 78.6, "C33": 257, "C44": 104, "C55": 65.1, "C66": 65.5}, "density_g_per_cm3": 6.72, "hydrostatic_bulk_modulus_GPa": 139, "bulk_modulus_bounds_GPa": [139, 139], "shear_modulus_bounds_GPa": [76.2, 78.7], "universal_anisotropy_index": 0.17, "bulk_over_shear_modulus": 1.8, "young_moduli_along_x_y_z_GPa": [196, 187, 217], "linear_compressibilities_along_x_y_z_per_TPa": [2.25, 2.57, 2.37], "longitudinal_sound_speed_km_per_s": 6.0, "transverse_sound_speed_km_per_s": 3.39, "mean_sound_speed_km_per_s": 3.77, "debye_temperature_K": 458, "minimum_lattice_thermal_conductivity_W_per_m_K": 1.2}, "structure": {"cell": {"a": 12.502, "b": 5.778, "c": 5.718}, "sites": [["Sr", "8g", 0.1444, 0.2299, 0.25], ["Ta", "4c", 0, 0.7319, 0.25], ["O", "4a", 0, 0, 0], ["O", "8g", 0.1604, 0.775, 0.25], ["N", "4b", 0, 0.5, 0]], "relaxed_in": "r²SCAN", "starting_structure": "a calculated one from the Open Quantum Materials Database"}, "ground_state": {"method": "r²SCAN", "program": "dft", "energy_above_hull_meV_per_atom": 0, "magnetic_order": "none"}, "run_times": {"this_property": ["r²SCAN relaxation in a fixed cell for the elastic constants, 7 runs (14 atoms, 96 k-points): from 8 s (3 steps) to 16 s (5 steps) on 16 vCPUs (AMD EPYC), summing to 91 s."]}}